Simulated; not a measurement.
{"property": "adsorption energy", "adsorbate": "MoO2Cl2", "adsorbate_name": "dichlorodioxomolybdenum", "adsorbate_formula": "Cl2MoO2", "surface": "bare C54-TiSi₂(001)", "series": ["Adsorption of compounds of Mo on bare C54-TiSi₂(001), changing the ligands", "Adsorption of MoO2Cl2 on bare silicides and aluminides, changing the compound"], "definition": "The energy of the slab with one adsorbate, less those of the relaxed clean slab and the free adsorbate, so that a negative one means binding. It has no zero-point, thermal or spin–orbit term.", "method": "Plane-wave PAW DFT, with a dipole correction and Gaussian smearing of 0.2 eV, extrapolated to none. r²SCAN+rVV10 relaxed the slabs at a cutoff of 570 eV with a shifted 2×2 mesh, and their energies are single points with a Γ-centred 3×3 mesh. rev-vdW-DF2, vdW-DF2 and optB88-vdW each relaxed the lowest structure and its references again, with no search of its own (so a looser form may be lower in it) and with the slab scaled to its own lattice, at 510 eV (570 for vdW-DF2 and optB88-vdW). The free adsorbate is in a box, at Γ with 0.01 eV of smearing. The DFT code's cutoffs are the middle of a smooth edge, and its single points have its search for lower electronic states. The slab's runs have no spin, and that with the adsorbate was tested for a magnetic state.", "slab": "The slab was cut from the bulk crystal, with 4 atomic layers. The lowest 2 are held at the bulk's places. Its cell has 32 Ti and 64 Si, and one adsorbate on one side, which is 0.64 per nm².", "search": "The learned potential PET-MAD with D3 and another learned potential proposed poses from 208 starts and 48 further moves. DFT took a few steps in 13 trials, and went on to relax 5. The search was for the whole molecule, and didn't look for its reactions, whose products may lie much lower. Starts were put in contact, so a barrier may lie between the gas and a structure here.", "known_errors": "This sort of face wasn't checked against measurements. On others r²SCAN+rVV10 mostly bound small adsorbates too strongly, with mean errors of 23% for atoms, radicals and CO on bare metals, 31% for other molecules there and 41% on bare conducting compounds. Against the RPA on its own structures, on Cu, Ru, Mo and TiN, r²SCAN+rVV10 bound molecules more strongly by 0.42 eV on average (44%, in 38 cases), and atoms and radicals by 0.45 eV (12%, in 17). rev-vdW-DF2 did so by 21% and 13%. In 70 random cases, two searches that were at least as thorough as this one differed by over 0.05 eV in five (by up to 1.2 eV, or about 50%), and in a sixth only one of them found a minimum with the molecule whole. So a lower structure is missed in a few per cent or more. In 25 cases, 1.3 to 2 times the area moved the energy by 0.02 eV on average (1%), and 0.19 at most. On ten metallic faces two more held layers moved CO's and O's energies by 0.06 eV on average (2%), and by 0.13 at most.", "notes": ["This four-layer slab takes a slight (2×1) distortion, which is calculated and not a measured one.", "The energies here count from a higher, metastable form."], "doubts": ["Some of these results are doubtful; see the notes after them."], "adsorption_energy_eV": {"r²SCAN+rVV10": -5.53, "rev-vdW-DF2": null, "vdW-DF2": null, "optB88-vdW": null}, "why_null": {"rev-vdW-DF2": "It didn't keep this form in that functional. It is split into Cl2MoO (bonded to the surface's Si and Ti) and O (bonded to the surface's Si and Ti). Within the adsorbate 1 Mo–O bond opened.", "vdW-DF2": "The slab doesn't keep its form in that functional, where atoms of the clean one moved by up to 1.0 Å.", "optB88-vdW": "It didn't keep this form in that functional. It is split into Cl2MoO (bonded to the surface's Si and Ti) and O (bonded to the surface's Si and Ti). Within the adsorbate 1 Mo–O bond opened."}, "lower_product_from_another_start": {"about": "So in r²SCAN+rVV10 the whole adsorbate is at best metastable. The barrier to this wasn't calculated and may be high, and other products may lie lower.", "binding": "It is split into ClMoO2 (bonded to the surface's Si and Ti) and Cl (bonded to the surface's Ti). Within the adsorbate 1 Mo–Cl bond opened.", "energy_from_the_same_zero_eV": {"r²SCAN+rVV10": -5.64, "rev-vdW-DF2": -5.29, "vdW-DF2": null, "optB88-vdW": -5.34}, "why_null": {"vdW-DF2": "The slab doesn't keep its form in that functional, where atoms of the clean one moved by up to 1.0 Å."}}, "in_r²SCAN+rVV10": {"geometry": {"about": "A bond here is a distance within 0.4 Å of the sum of two covalent radii, or 0.3 Å with H.", "binding": "1 of its O is bonded to 1 Ti of the surface; its Mo is bonded to 2 Si and 1 Ti of the surface; 2 of its Cl are each bonded to 1 Ti of the surface; 1 of its O is bonded to 1 Si and 1 Ti of the surface.", "bonds_to_the_surface": {"adsorbate O (which had bonds to 1 Mo) to surface Ti": {"ang": [1.87, 2.21], "bond_index_ICOBI": [0.83, 0.37]}, "adsorbate Mo (which had bonds to 2 Cl and 2 O) to surface Si": {"ang": [2.35, 2.43], "bond_index_ICOBI": [0.55, 0.7]}, "adsorbate Cl (which had bonds to 1 Mo) to surface Ti": {"ang": [2.42, 2.68], "bond_index_ICOBI": [0.48, 0.32]}, "adsorbate Mo (which had bonds to 2 Cl and 2 O) to surface Ti": {"ang": [3.05], "bond_index_ICOBI": [0.33]}, "adsorbate O (which had bonds to 1 Mo) to surface Si": {"ang": [1.75], "bond_index_ICOBI": [0.57]}}, "height_of_its_lowest_O_over_the_outermost_Si_and_Ti_ang": 1.49, "its_most_changed_bonds_free_and_adsorbed_ang": {"Mo–O": [[1.675, 2.127], [1.675, 1.862]], "Mo–Cl": [[2.249, 2.682], [2.249, 2.467]]}, "largest_move_in_the_slab_but_for_H_ang": {"Si": 0.3}, "shortest_distance_to_its_periodic_images_ang": 8.09}, "parts_of_the_energy_eV": {"straining_the_slab": 0.75, "straining_the_adsorbate": 7.42, "joining_the_two_in_those_shapes": -13.7}, "rVV10's_term_within_the_whole_eV": -0.56, "bader_charges_e": {"net_on_the_adsorbate's_atoms": -2.8, "at_its_closest_bonds_before_and_after": {"adsorbate Mo (which had bonds to 2 Cl and 2 O)": [2.46, 0.98], "adsorbate O (which had bonds to 1 Mo)": [-0.75, -1.03], "surface Si": [-0.66, 0.46], "adsorbate Cl (which had bonds to 1 Mo)": [-0.48, -0.66]}}, "dipole_of_the_free_adsorbate_debye": 1.22, "work_function_clean_and_covered_eV": [3.84, 4.31], "d_band_centre_of_the_clean_site_from_the_fermi_level_eV": {"Ti": 0.96}, "vibrations": {"about": "Harmonic and unscaled. The slab is fixed but for atoms bonded to the adsorbate (unless 6.5 or more times as heavy as their partner), so some modes are partly the slab's. The zero-point change is with all of it fixed. The adsorbed list has only modes with over 12% of their kinetic energy on the adsorbate, so it may lack the Mo–Si and Mo–Ti stretching against the surface, in which mostly the slab's lighter atom moves. Modes against the surface are rough, and those under 100 cm⁻¹ aren't listed.", "free_per_cm": [1036, 1007, 458, 440, 344, 240, 207, 177, 117], "adsorbed_per_cm": [687, 657, 489, 464, 340, 330, 315, 303, 295, 282, 265, 248, 238, 236, 218, 216, 212, 197, 193, 189, 167, 162, 149, 144, 125, 106], "change_of_zero_point_energy_on_adsorption_eV": 0.0}, "other_relaxed_structures": [{"binding": "2 of its O are each bonded to 1 Ti of the surface; its Mo is bonded to 2 Si of the surface; 2 of its Cl are each bonded to 1 Ti of the surface.", "closest_bonds": ["adsorbate O (which had bonds to 1 Mo) to surface Ti, 1.84 Å", "adsorbate O (which had bonds to 1 Mo) to surface Ti, 1.84 Å"], "energy_from_the_same_zero_eV": -5.51}, {"binding": "1 of its O is bonded to 1 Ti of the surface; its Mo is bonded to 2 Si and 1 Ti of the surface; 2 of its Cl are each bonded to 1 Ti of the surface; 1 of its O is bonded to 1 Si of the surface.", "closest_bonds": ["adsorbate O (which had bonds to 1 Mo) to surface Ti, 1.87 Å", "adsorbate Mo (which had bonds to 2 Cl and 2 O) to surface Si, 2.39 Å"], "energy_from_the_same_zero_eV": -5.46}], "structure": {"about": "In Å, from the slab's nearest atom, with z along the outward normal.", "cell_ang": [[12.547, 0.0, 0.0], [-1.763, 12.492, 0.0], [0.0, 0.0, 27.0]], "adsorbate": ["Mo -1.31 0.24 1.94", "O -0.99 2.07 2.09", "O 0.71 -0.32 1.56", "Cl -1.80 -2.10 2.55", "Cl -3.88 0.83 2.43"], "nearest_atoms_of_the_slab": ["Si 0.00 0.00 0.00", "Ti -0.96 2.46 0.25", "Ti 2.46 -0.57 0.24", "Ti -1.87 -2.16 0.14", "Si -2.76 0.24 -0.01", "Ti -5.38 0.93 0.21", "Si 1.75 2.05 0.02", "Si 0.86 -2.91 -0.03", "Si -3.70 3.23 -0.01", "Si -4.64 -1.57 -0.01", "Si 0.81 4.61 0.04", "Ti 0.37 -1.41 -2.03", "Si -1.84 5.16 0.10", "Si -0.99 -4.84 0.10", "Si -3.56 -4.37 0.02"]}}, "orbital_levels_from_the_vacuum_eV": {"about": "An empty level within 1.2 eV of the vacuum is left out.", "r²SCAN+rVV10": {"free_adsorbate": {"highest_filled": -8.68, "lowest_empty": -4.51}}}, "notes_on_the_results": {"doubts": ["It counts as whole, but has 1 Mo–O and 1 Mo–Cl bonds stretched by over 18%, and so has gone part of the way to a reaction."]}, "runs_below": "They are those on the slab with its adsorbate, and any that ran out of memory. The references' had like inputs, and are left out with their warnings. The first steps were stopped after six on purpose, which the DFT code can call a failure.", "run_times": ["relaxations with a learned potential, and not DFT (101 atoms): 15 s on one shared H100.", "search for poses with the learned potential PET-MAD-S 1.6.0 and D3 (101 atoms): 874 s on 16 vCPUs (AMD EPYC).", "r²SCAN+rVV10 first steps from several poses in the DFT code, 4 runs (101 atoms): 609 to 1,030 s each on 8 vCPUs (AMD EPYC).", "r²SCAN+rVV10 relaxation, 4 runs (101 atoms): 196 to 733 s each on 8 vCPUs (AMD EPYC).", "r²SCAN+rVV10 forces at displaced structures, for vibrations, in the DFT code (101 atoms): 5,973 s on 8 vCPUs (AMD EPYC).", "r²SCAN+rVV10 single point (101 atoms): 915 s on 32 vCPUs (Intel Xeon).", "r²SCAN+rVV10 single point, 3 runs (101 atoms): 259 to 291 s each on 16 vCPUs (AMD EPYC).", "rev-vdW-DF2 relaxation, 2 runs (101 atoms): 227 to 447 s each on 8 vCPUs (AMD EPYC).", "rev-vdW-DF2 single point, 2 runs (101 atoms): 75 to 160 s each on 16 vCPUs (AMD EPYC, Intel Xeon).", "vdW-DF2 relaxation, 2 runs (101 atoms): 1,203 to 1,391 s each on 8 vCPUs (AMD EPYC).", "vdW-DF2 single point, 2 runs (101 atoms): 92 to 113 s each on 16 vCPUs (AMD EPYC).", "optB88-vdW relaxation, 2 runs (101 atoms): 384 to 560 s each on 8 vCPUs (AMD EPYC).", "optB88-vdW single point, 2 runs (101 atoms): 88 to 151 s each on 16 vCPUs (AMD EPYC, Intel Xeon)."]}